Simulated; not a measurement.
{"what": "Decomposition of HfCpCl3 in the gas", "formula": "HfC5H5Cl3", "abbreviations": {"Cp": "cyclopentadienyl, C5H5"}, "about": "The first step by which one uncharged molecule falls into two, in the gas, which competes with atomic layer deposition. Routes of several steps, chains of radicals, reactions between molecules and those on surfaces weren't searched, and any of them can be far faster. The molecule is a precursor, a co-reactant or a possible by-product of a cycle that deposits a conductor, and may never have been made. Formulas show which atoms are joined, and no multiple bonds.", "method": {"program": "The DFT code, in Gaussian basis sets, with all electrons and scalar relativity (X2C), but for the values that are marked as in plane waves.", "search": "The learned potential OrbMol-v2 searched each species' shapes, conformers and spins. It also ranked the breaking of every bond outside a ring, and the usual eliminations, in which an atom or group moves through a ring of up to six to another that then leaves. It sought the saddles of up to six with low products. DFT followed the loss of each ligand from a metal, and what the potential found likeliest of the rest. Retro-ene steps, those that break two bonds of a ring, and most within one alkyl group weren't searched.", "structures": "The lowest few forms of each low spin, and the saddles, were relaxed in PBE0-D3(BJ), which also gave the harmonic vibrations. That used x2c-TZVPPall on C and H, and the energies' basis on other atoms.", "energies": "Single points on those structures, each with a search for lower electronic states, in x2c-TZVPPall (quadruple zeta from K on) with added diffuse functions, and with no counterpoise correction. Open shells are unrestricted, and so is a singlet where that lowers it. Each species has the spin that is lowest in ωB97M-V, which is the main method, and a saddle has the molecule's. ωB97M(2) is a double hybrid, which can fail badly for a partly filled d shell.", "CCSD(T)": "On restricted Hartree–Fock orbitals, in x2c-TZVPPall, plus MP2's change on going to x2c-QZVPPall with added diffuse functions. Hf to Hg instead have cc-pwCVTZ-PP and cc-pwCVQZ-PP, with core potentials. The valence is correlated, with any shells just under it. It isn't extrapolated to a complete basis.", "plane_waves": "Four functionals that are used on metals' surfaces are shown for comparison, and enter no rate. They are PAW single points on the same structures and spins, with 10 Å or more between periodic images, and cutoffs centred on 510 or 570 eV. RPBE has no dispersion, and optB88-vdW is close kin to rev-vdW-DF2, so their agreement shows little.", "thermal_terms": "An ideal gas of rigid rotors with unscaled harmonic vibrations, in one conformer. The entropy of modes under about 100 cm⁻¹ is damped by Grimme's formula. All the methods share these terms, and the spin–orbit shift.", "charges_and_bond_orders": "Intrinsic charges come from the DFT code's own form of intrinsic atomic orbitals, and bond orders are Wiberg–Mayer indices in similar orbitals.", "rates": "A channel with a saddle has transition-state theory's rate, with no tunnelling. One without is a rough ceiling, as no path was calculated: the equilibrium constant, times the rate at which its products would rejoin at every collision of hard spheres 5 Å across. That ceiling and kT/h cap every channel. A barrier to rejoining, a change of spin or the need to line up can make the real rate lower by powers of ten. Each is then slowed to 100 Pa of N2 by Lindemann and Hinshelwood's formula, with strong collisions and harmonic states. They're forward rates alone, and an error of 10 kJ/mol changes one 8-fold at 300 °C. The shared entropies' error can be tenfold too, and isn't in the spread."}, "check_against_measurements": "On 30 measured transition metals' bond enthalpies (nearly all to F, Cl or methyl, and none of them to Zr or Hf), ωB97M-V is off by a mean of 18 kJ/mol (4.8%), and passes the marks that were set beforehand. Those had too few cases like this molecule's fastest channel to check it. Against 5 measured rates of silanes' and aluminium alkyls' eliminations at high pressure, the rates were off by a mean factor of 18.1 in ωB97M-V, 19.8 in PBE0-D3(BJ) and 86.0 in r²SCAN-D4. As free-energy barriers, in ωB97M-V, 8 differences between them of over 0.2 eV (0.68 on average) were 29% off, and 100% had the right sign. So ωB97M-V missed our pass mark (tenfold, with differences under 50% off and 85% right in sign). No transition metal's rate was checked, nor the slowing at low pressure.", "searched": {"starts_of_the_molecule": 28, "channels_ranked_by_the_learned_potential": 7, "saddles_sought": 0, "saddles_that_it_found": 0}, "channels": [{"reaction": "HfCpCl3 → HfCl3 + Cp", "how": "a ligand leaves the metal", "products_less_the_molecule": {"enthalpy_at_298_K_kJ_per_mol": {"ωB97M-V": 436.1, "PBE0-D3(BJ)": 425.4, "r²SCAN-D4": 411.6, "ωB97M(2)": 450.9, "CCSD(T)": 438.3}, "agreement": "They agree on its sign, and span 39 kJ/mol, or 9% of ωB97M-V's.", "the_same_in_plane_waves": {"rev-vdW-DF2": 412.6, "r²SCAN+rVV10": 418.5, "optB88-vdW": 408.0, "RPBE": 351.9}, "spin–orbit_shift_within_those_kJ_per_mol (self-consistent two-component PBE0's)": -0.9, "PBE0-D3(BJ)_entropy_at_298_K_and_1_bar_J_per_mol_K": 186}, "ceiling_on_the_forward_rate_at_300_°C": {"log10_per_s_in_100_Pa_of_N2": {"ωB97M-V": -20.4, "PBE0-D3(BJ)": -19.4, "r²SCAN-D4": -18.2, "ωB97M(2)": -21.8, "CCSD(T)": -20.6}, "in_ωB97M-V": {"at_high_pressure": {"log10_per_s": -20.4, "Arrhenius_energy_kJ_per_mol": 432, "log10_of_the_prefactor_per_s": 19.0}, "log10_of_the_share_of_10_Pa_of_this_reactant_that_this_step_alone_would_split_at_equilibrium": -13.0}}}, {"reaction": "HfCpCl3 → HfCpCl2 + Cl", "how": "a ligand leaves the metal", "products_less_the_molecule": {"enthalpy_at_298_K_kJ_per_mol": {"ωB97M-V": 489.5, "PBE0-D3(BJ)": 483.7, "r²SCAN-D4": 487.5, "ωB97M(2)": 489.0, "CCSD(T)": 486.0}, "agreement": "They agree on its sign, and span 6 kJ/mol, or 1% of ωB97M-V's.", "the_same_in_plane_waves": {"rev-vdW-DF2": 485.4, "r²SCAN+rVV10": 488.2, "optB88-vdW": 483.7, "RPBE": 450.4}, "spin–orbit_shift_within_those_kJ_per_mol (self-consistent two-component PBE0's)": -4.1, "PBE0-D3(BJ)_entropy_at_298_K_and_1_bar_J_per_mol_K": 130}, "ceiling_on_the_forward_rate_at_300_°C": {"log10_per_s_in_100_Pa_of_N2": {"ωB97M-V": -28.1, "PBE0-D3(BJ)": -27.5, "r²SCAN-D4": -27.9, "ωB97M(2)": -28.0, "CCSD(T)": -27.7}, "in_ωB97M-V": {"at_high_pressure": {"log10_per_s": -28.1, "Arrhenius_energy_kJ_per_mol": 487, "log10_of_the_prefactor_per_s": 16.3}, "log10_of_the_share_of_10_Pa_of_this_reactant_that_this_step_alone_would_split_at_equilibrium": -16.9}}}], "these_channels_together": {"conditions": "10 Pa of the vapour in 100 Pa of N2. In ωB97M-V at 300 °C the fastest is HfCpCl3 → HfCl3 + Cp, which has only a ceiling. It's for single molecules, with no oligomer counted.", "fastest_of_them_at_300_°C": "the same in every method", "log10_of_the_ceiling_on_the_forward_rate_per_s": {"100 °C": {"ωB97M-V": -41.6, "PBE0-D3(BJ)": -40.1, "r²SCAN-D4": -38.1, "ωB97M(2)": -43.6, "CCSD(T)": -41.9}, "200 °C": {"ωB97M-V": -28.7, "PBE0-D3(BJ)": -27.5, "r²SCAN-D4": -26.0, "ωB97M(2)": -30.4, "CCSD(T)": -29.0}, "300 °C": {"ωB97M-V": -20.4, "PBE0-D3(BJ)": -19.4, "r²SCAN-D4": -18.2, "ωB97M(2)": -21.8, "CCSD(T)": -20.6}, "400 °C": {"ωB97M-V": -14.6, "PBE0-D3(BJ)": -13.7, "r²SCAN-D4": -12.7, "ωB97M(2)": -15.7, "CCSD(T)": -14.7}}, "spread_across_methods_in_powers_of_ten": {"100 °C": 5.5, "200 °C": 4.3, "300 °C": 3.6, "400 °C": 3.1}, "°C_at_which_the_ceiling_on_the_forward_rate_reaches_0.01_per_s": {"ωB97M-V": "over 800", "PBE0-D3(BJ)": 785, "r²SCAN-D4": 750, "ωB97M(2)": "over 800", "CCSD(T)": "over 800"}, "°C_at_which_HfCpCl3 → HfCl3 + Cp_alone_would_split_1%_of_10_Pa_of_its_reactant_at_equilibrium": {"ωB97M-V": "over 800", "PBE0-D3(BJ)": "over 800", "r²SCAN-D4": "over 800", "ωB97M(2)": "over 800", "CCSD(T)": "over 800"}}, "species": [{"species": "HfCpCl3", "spin_in_ωB97M-V": "singlet", "in_PBE0-D3(BJ)": {"ligands": [{"ligand": "Cp", "count": 1, "distances_Å": {"Hf–C": [2.472, 2.473, 2.477, 2.48, 2.481]}, "summed_bond_order": 1.27, "intrinsic_charge_e": -0.21}, {"ligand": "Cl", "count": 3, "distances_Å": {"Hf–Cl": [2.337]}, "summed_bond_order": 1.01, "intrinsic_charge_e": -0.34}], "centre's_charge_e": {"intrinsic": 1.23, "Bader": 2.35}, "dipole_moment_D": 4.05, "highest_filled_level_eV": -7.98, "orbital_gap_eV": 6.3, "zero_point_energy_kJ_per_mol": 232.0, "entropy_at_298_K_J_per_mol_K": 446, "atoms_Å": "Hf 0.000 0.000 0.000; C -0.945 -1.891 -1.282; H -0.494 -2.862 -1.141; C -2.008 -1.354 -0.520; H -2.504 -1.845 0.304; C -2.272 -0.055 -0.995; H -3.006 0.630 -0.601; C -1.368 0.217 -2.047; H -1.297 1.143 -2.598; C -0.558 -0.924 -2.232; H 0.244 -1.021 -2.946; Cl 0.321 -1.375 1.862; Cl -0.616 2.080 0.869; Cl 2.135 0.331 -0.892"}}, {"species": "HfCl3", "spin_in_ωB97M-V": "doublet", "spins_relaxed_in_DFT": ["doublet"], "in_PBE0-D3(BJ)": {"ligands": [{"ligand": "Cl", "count": 3, "distances_Å": {"Hf–Cl": [2.307]}, "summed_bond_order": 1.06, "intrinsic_charge_e": -0.33}], "centre's_charge_e": {"intrinsic": 1.0, "Bader": 1.93}, "atoms_Å": "Hf 0.000 0.000 0.000; Cl 0.729 1.088 1.899; Cl -2.137 0.363 -0.790; Cl 1.407 -1.452 -1.110"}}, {"species": "Cp", "spin_in_ωB97M-V": "doublet", "in_PBE0-D3(BJ)": {"bond_lengths_Å": {"C–H": [1.08], "C–C": [1.36, 1.37, 1.42, 1.44, 1.47]}, "atoms_Å": "C 0.000 0.000 0.000; H 0.212 0.166 -1.048; C 0.111 0.969 1.029; H 0.420 1.994 0.902; C -0.247 0.355 2.200; H -0.275 0.806 3.182; C -0.596 -1.044 1.906; H -0.916 -1.769 2.640; C -0.442 -1.245 0.572; H -0.614 -2.160 0.027"}}, {"species": "HfCpCl2", "spin_in_ωB97M-V": "doublet", "spins_relaxed_in_DFT": ["doublet"], "in_PBE0-D3(BJ)": {"ligands": [{"ligand": "Cp", "count": 1, "distances_Å": {"Hf–C": [2.428, 2.431, 2.438, 2.485, 2.488]}, "summed_bond_order": 1.39, "intrinsic_charge_e": -0.28}, {"ligand": "Cl", "count": 2, "distances_Å": {"Hf–Cl": [2.336]}, "summed_bond_order": 1.01, "intrinsic_charge_e": -0.36}], "centre's_charge_e": {"intrinsic": 1.0, "Bader": 1.9}, "atoms_Å": "Hf 0.000 0.000 0.000; C -0.693 -1.037 -2.149; H -0.016 -0.981 -2.988; C -0.728 -2.061 -1.189; H -0.086 -2.928 -1.165; C -1.706 -1.728 -0.220; H -1.980 -2.325 0.636; C -2.296 -0.501 -0.610; H -3.069 0.027 -0.074; C -1.647 -0.054 -1.788; H -1.874 0.844 -2.340; Cl -0.600 1.515 1.675; Cl 2.293 -0.312 -0.345"}}, {"species": "Cl", "spin_in_ωB97M-V": "doublet"}], "relaxed_again_in_plane_waves": {"method": "From the same search, relaxed in rev-vdW-DF2 with the spin held, and with vibrations by finite differences. Its entropy is harmonic, at 1 bar, with softer modes raised to 50 cm⁻¹.", "species": [{"species": "HfCpCl3", "in_rev-vdW-DF2": {"spin": "singlet", "entropy_at_298_K_J_per_mol_K": 446, "wavenumbers_cm⁻¹_(imaginary_as_negative)": "-7 101 102 108 110 124 255 279 294 355 355 357 603 603 803 804 811 836 836 896 896 1008 1010 1057 1058 1123 1251 1360 1360 1428 1431 3136 3138 3149 3156 3163"}}]}, "run_times": ["search over shapes, conformers and spins, with the learned potential OrbMol-v2, 4 runs (4 to 14 atoms): 13 to 67 s each on 4 vCPUs (AMD EPYC, Intel Xeon).", "rev-vdW-DF2 relaxations and vibrations in plane waves, in the DFT code (14 atoms): 1,626 s on 8 vCPUs (Intel Xeon).", "single points in four functionals in plane waves, in the DFT code, 6 runs (1 to 14 atoms): 75 to 445 s each on 8 vCPUs (AMD EPYC, Intel Xeon).", "PBE0-D3(BJ) relaxations and vibrations, in the DFT code, 2 runs (13 to 14 atoms): 606 to 1,156 s each on 8 vCPUs (Intel Xeon).", "single points in four functionals, with PBE0's charges and bond orders, in the DFT code, 2 runs (13 to 14 atoms): 167 to 659 s each on 8 vCPUs (AMD EPYC, Intel Xeon).", "survey of the ways to fall apart, with the learned potential OrbMol-v2 (14 atoms): 44 s on 4 vCPUs (Intel Xeon).", "PBE0 single points without and with spin–orbit coupling, in the DFT code, 2 runs (13 to 14 atoms): 52 to 69 s each on 8 vCPUs (AMD EPYC, Intel Xeon).", "CCSD(T) in a triple-zeta basis, and MP2 in a quadruple-zeta one, in the DFT code, 2 runs (13 to 14 atoms): 211 to 1,405 s each on 32 vCPUs (AMD EPYC, Intel Xeon).", "PBE0-D3(BJ) relaxations and vibrations, in the DFT code, 3 runs (1 to 10 atoms): 5 to 541 s each on 4 vCPUs (AMD EPYC).", "single points in four functionals, with PBE0's charges and bond orders, in the DFT code, 3 runs (1 to 10 atoms): 4 to 78 s each on 4 vCPUs (AMD EPYC).", "PBE0 single points without and with spin–orbit coupling, in the DFT code, 3 runs (2 to 10 atoms): 3 to 31 s each on 4 vCPUs (AMD EPYC).", "CCSD(T) in a triple-zeta basis, and MP2 in a quadruple-zeta one, in the DFT code, 2 runs (4 to 10 atoms): 84 to 164 s each on 8 vCPUs (AMD EPYC).", "CCSD(T) in a triple-zeta basis, and MP2 in a quadruple-zeta one, in the DFT code, in which at least one calculation stopped for want of memory (13 atoms): 751 s on 16 vCPUs (Intel Xeon).", "CCSD(T) in a triple-zeta basis, and MP2 in a quadruple-zeta one, in the DFT code (1 atoms): 3 s on 4 vCPUs (AMD EPYC)."]}